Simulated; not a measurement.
{"material": "amorphous Hf₆₁Zr₃₂Y₇ oxide", "family": "amorphous high-κ oxides", "design": {"base": "Hf", "second": "Zr", "second_percent": 32, "third": "Y", "third_percent": 7, "fourth": null, "fourth_percent": 0, "nitrogen": 0}, "nominal_atomic_percent": {"Hf": 20.57, "O": 66.27, "Y": 2.36, "Zr": 10.79}, "method": "One cell of this glass, which learned potentials quenched from the melt and DFT then relaxed. One cell's values scatter about the glass's. Springs kept the hot anions from pairing. So fast a quench leaves more disorder than a real glass has, and the composition may really crystallise or unmix. VASP then calculated the cells in r²SCAN+rVV10 at one k-point, without spin. A cell counts as relaxed if no force is over 0.15 eV/Å. A learned potential proposes how the ions follow a strain or a field, and directions in which it slides are pinned. That can leave one cell's modulus a fifth too high. The moduli are Voigt's averages, an upper bound. Neighbours are counted within 1.32 times the cation's usual distance to its three nearest anions, and their means are over the cations. The mean bond length averages each kind of bond's median. The formation energy is from the elements' crystals and molecules, whose runs had their own cutoff and k-meshes, with no correction. The electrons' responses are plain r²SCAN's. The spectrum is of independent electrons on a finer mesh, with the empty bands raised by HSE06's shift. Tauc's line is fitted where α is 30,000 to 200,000 per cm, and no gap is given where it ends well below the cells' lowest transitions. The index is at 633 nm, from ε∞ in a finite field, with that spectrum's dispersion.", "check_against_measurements": {"summary": "Against measurements on dense films and bulk glasses of oxides and oxynitrides, this method's mean error, and its root-mean-square error in a change, were: density 1% low and 5% (45 cases); Young's modulus 18% low and 21% (29 cases); index 1% high and 3% (34 cases); dielectric constant κ 3% low and 37% (76 cases); Tauc gap 13% low and 23% (31 cases, and 1 with no value). Over amorphous materials of all sorts, they were 1% high and 2% for 50 bond lengths, and 1% high and 13% for 53 coordination numbers. No formation energy or thermal conductivity was compared.", "properties": {"density": {"bar": "met", "least_change_taken_as_resolved": "12%"}, "Young's modulus": {"bar": "missed, with an error in a change of 21% (23% among films), against a bar of 11% and 64% for predicting no change", "least_change_taken_as_resolved": "26%"}, "refractive index": {"bar": "missed, with an error in a change of 4.1% among films, against a bar of 3.5% and 19% for predicting no change", "least_change_taken_as_resolved": "7%"}, "dielectric constant κ": {"bar": "missed, with an error in a change of 37% (45% among films), against a bar of 15% and 90% for predicting no change", "least_change_taken_as_resolved": "57%"}, "Tauc gap": {"bar": "missed, with an error in a change of 23%, against a bar of 9% and 39% for predicting no change", "least_change_taken_as_resolved": "26%"}, "mean bond length": {"bar": "missed, with an error in a change of 2.7% among films, against a bar of 2% and 22% for predicting no change", "least_change_taken_as_resolved": "4%"}, "mean coordination number": {"bar": "missed, with an error in a change of 13% (15% among films), against a bar of 10% and 69% for predicting no change", "least_change_taken_as_resolved": "17%"}}}, "known_limit": "In the comparison with measurements, five of nine films with much La or Zr had a calculated κ of 1.6 to 1.8 times the measured one, though two of LaLuO₃ had a third too little. So a rise in κ that comes from adding either may not be real.", "atoms_in_the_cell": {"Hf": 21, "O": 67, "Y": 2, "Zr": 11}, "density_g_per_cm3": 7.854, "mean_coordination": 6.324, "mean_bond_length_angstrom": 2.116, "formation_energy_ev_per_atom": -3.718, "static_dielectric_constant": 18.963, "refractive_index": 2.105, "tauc_gap_ev": 5.394, "electronic_dielectric_constant": 4.299, "hse06_gap_between_levels_at_gamma_ev": 5.161, "failures": ["It gave no elastic constants. They came out unstable, which this method's noise can cause."], "structure_from_the_learned_potential": {"cubic_cell_side_angstrom": 10.848, "positions_angstrom": {"Hf": [[1.713, 8.189, 0.882], [7.933, 7.682, 7.599], [9.2, 5.647, 5.194], [3.899, 0.071, 0.408], [6.551, 1.004, 9.3], [10.639, 2.842, 8.839], [10.347, 8.749, 5.471], [9.412, 0.291, 7.519], [6.582, 4.987, 2.339], [3.045, 4.542, 7.075], [8.257, 2.443, 4.584], [5.031, 8.289, 2.862], [6.893, 10.26, 5.604], [7.741, 3.897, 7.866], [1.381, 10.05, 8.807], [5.05, 6.131, 9.686], [4.895, 8.842, 8.383], [3.24, 0.053, 3.857], [8.081, 6.016, 10.674], [2.384, 7.577, 6.86], [9.159, 10.447, 10.807]], "O": [[3.815, 1.174, 5.402], [5.734, 6.528, 3.493], [0.333, 5.574, 4.579], [4.031, 7.792, 9.879], [2.37, 9.731, 10.527], [10.402, 4.193, 2.326], [0.04, 1.731, 7.135], [2.083, 4.654, 2.832], [5.143, 9.64, 1.429], [1.515, 5.866, 7.463], [8.564, 9.327, 6.512], [6.375, 1.189, 4.633], [10.582, 0.283, 9.382], [9.74, 3.686, 5.41], [9.715, 4.54, 8.259], [6.133, 2.701, 8.293], [3.147, 6.178, 5.34], [1.349, 8.06, 5.153], [8.191, 9.593, 1.505], [8.598, 0.749, 5.704], [4.222, 6.801, 7.486], [7.852, 4.733, 3.925], [2.675, 4.077, 0.382], [2.057, 10.136, 2.272], [5.046, 3.801, 2.505], [7.188, 3.247, 6.074], [2.306, 0.937, 8.571], [4.332, 1.024, 2.347], [6.595, 9.446, 3.776], [10.148, 0.855, 1.241], [10.096, 1.992, 3.561], [10.761, 3.15, 10.822], [0.176, 9.993, 6.992], [10.611, 8.98, 0.657], [6.158, 8.471, 6.594], [1.472, 6.572, 10.567], [6.026, 0.328, 7.225], [1.457, 0.266, 4.852], [10.163, 9.708, 3.653], [9.038, 7.358, 9.261], [3.093, 9.388, 7.528], [5.917, 6.006, 0.627], [7.69, 2.244, 2.659], [0.515, 7.056, 2.219], [7.57, 5.904, 6.612], [10.063, 5.618, 10.669], [4.813, 4.261, 6.05], [7.917, 4.213, 0.845], [8.627, 2.099, 8.501], [9.178, 7.456, 4.249], [3.139, 7.494, 2.239], [4.003, 9.138, 4.306], [6.948, 5.133, 9.189], [4.92, 1.755, 10.449], [9.872, 7.067, 6.747], [2.584, 1.615, 0.439], [6.459, 7.594, 9.028], [7.675, 1.063, 0.202], [8.142, 6.778, 1.682], [1.888, 3.355, 5.734], [5.182, 10.336, 9.658], [3.983, 4.59, 8.976], [3.637, 2.551, 7.476], [8.112, 10.314, 8.985], [1.591, 3.593, 8.576], [1.85, 2.056, 3.106], [1.047, 8.084, 8.449]], "Y": [[5.48, 6.26, 5.665], [6.647, 0.337, 2.301]], "Zr": [[0.846, 4.924, 0.889], [3.313, 2.966, 1.989], [1.956, 6.532, 3.74], [0.415, 0.382, 2.881], [9.265, 2.763, 1.458], [2.035, 1.473, 6.536], [9.421, 8.152, 2.286], [3.204, 2.723, 9.614], [0.586, 3.556, 4.121], [0.017, 6.388, 8.857], [5.375, 2.245, 6.328]]}}, "structure_relaxed_by_dft": {"cubic_cell_side_angstrom": 10.826, "positions_angstrom": {"Hf": [[1.746, 8.156, 0.856], [7.914, 7.692, 7.599], [9.206, 5.642, 5.214], [3.888, 0.068, 0.405], [6.546, 1.024, 9.282], [10.612, 2.796, 8.814], [10.327, 8.752, 5.445], [9.37, 0.296, 7.482], [6.596, 4.955, 2.344], [3.018, 4.527, 7.046], [8.234, 2.465, 4.562], [5.054, 8.236, 2.81], [6.878, 10.246, 5.577], [7.704, 3.915, 7.864], [1.358, 10.042, 8.796], [5.02, 6.126, 9.696], [4.873, 8.833, 8.367], [3.242, 0.009, 3.856], [8.057, 6.026, 10.664], [2.366, 7.565, 6.861], [9.15, 10.403, 10.773]], "O": [[3.831, 1.109, 5.413], [5.734, 6.492, 3.499], [0.34, 5.565, 4.561], [4.0, 7.8, 9.885], [2.348, 9.728, 10.509], [10.37, 4.18, 2.316], [0.039, 1.715, 7.092], [2.08, 4.639, 2.823], [5.145, 9.626, 1.408], [1.491, 5.847, 7.44], [8.543, 9.315, 6.474], [6.37, 1.192, 4.603], [10.544, 0.345, 9.35], [9.733, 3.68, 5.406], [9.681, 4.518, 8.258], [6.099, 2.723, 8.297], [3.132, 6.152, 5.355], [1.345, 8.041, 5.149], [8.179, 9.578, 1.505], [8.589, 0.745, 5.656], [4.205, 6.824, 7.487], [7.845, 4.721, 3.95], [2.695, 4.074, 0.379], [2.061, 10.088, 2.263], [5.043, 3.786, 2.514], [7.18, 3.229, 6.079], [2.298, 0.942, 8.564], [4.32, 1.009, 2.355], [6.58, 9.417, 3.754], [10.14, 0.84, 1.223], [10.059, 1.982, 3.539], [10.743, 3.155, 10.792], [0.165, 9.961, 6.995], [10.594, 8.951, 0.608], [6.142, 8.473, 6.589], [1.472, 6.532, 10.539], [6.064, 0.356, 7.216], [1.461, 0.221, 4.847], [10.148, 9.693, 3.635], [9.008, 7.358, 9.256], [3.064, 9.388, 7.519], [5.888, 6.018, 0.663], [7.646, 2.29, 2.638], [0.538, 7.075, 2.222], [7.548, 5.891, 6.63], [10.034, 5.62, 10.66], [4.805, 4.256, 6.038], [7.904, 4.217, 0.834], [8.587, 2.085, 8.46], [9.176, 7.435, 4.24], [3.16, 7.457, 2.209], [4.006, 9.058, 4.269], [6.907, 5.141, 9.2], [4.925, 1.765, 10.456], [9.845, 7.07, 6.745], [2.58, 1.619, 0.45], [6.425, 7.585, 9.019], [7.692, 1.081, 0.192], [8.118, 6.765, 1.701], [1.893, 3.33, 5.705], [5.164, 10.339, 9.626], [3.966, 4.595, 8.94], [3.629, 2.544, 7.453], [8.096, 10.26, 8.957], [1.573, 3.573, 8.548], [1.849, 2.023, 3.117], [1.05, 8.065, 8.458]], "Y": [[5.465, 6.262, 5.662], [6.625, 0.352, 2.294]], "Zr": [[0.844, 4.895, 0.88], [3.314, 2.957, 1.997], [1.967, 6.525, 3.733], [0.427, 0.388, 2.858], [9.239, 2.738, 1.434], [2.036, 1.447, 6.519], [9.42, 8.137, 2.28], [3.21, 2.727, 9.593], [0.58, 3.545, 4.105], [0.011, 6.37, 8.842], [5.36, 2.243, 6.323]]}}, "run_times": ["melt and quench on the learned potential PET-MAD-S 1.6 (with VASP's single points, to correct its pressure), 6 runs (98 to 101 atoms): 6,397 to 8,954 s each on 4 vCPUs (AMD EPYC).", "r²SCAN+rVV10 relaxation in VASP, 6 runs (98 to 101 atoms): 399 to 617 s each on 16 vCPUs (AMD EPYC, Intel Xeon).", "r²SCAN response to a field in VASP, 4 runs (98 to 101 atoms): 1,091 to 4,182 s each on 16 vCPUs (AMD EPYC, Intel Xeon).", "r²SCAN+rVV10 force constants in VASP, 4 runs (98 to 101 atoms): 590 to 903 s each on 16 vCPUs (AMD EPYC, Intel Xeon).", "r²SCAN+rVV10 elastic constants in VASP, with no result: 2,043 s on 16 vCPUs (Intel Xeon).", "HSE06 levels in VASP, 4 runs (98 to 101 atoms): 260 to 402 s each on 16 vCPUs (AMD EPYC).", "r²SCAN optical spectrum in VASP, 4 runs (98 to 101 atoms): 537 to 1,950 s each on 16 vCPUs (AMD EPYC, Intel Xeon).", "r²SCAN+rVV10 elastic constants in VASP, 5 runs (98 to 101 atoms): 736 to 2,850 s each on 16 vCPUs (AMD EPYC, Intel Xeon)."]}